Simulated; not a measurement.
{"formula": "Y6InSi2Se3", "space_group": "C2/m", "property": "plasma frequency and Fermi velocity", "method": {"name": "r²SCAN+rVV10", "program": "The DFT code and BoltzTraP2 26.3.1", "known_error": "In our tests on 28 metals, its plasma frequencies missed the measured ones by 13% in the median and were mostly too high, most of all in the magnets Fe and FeSn, at 1.7 and 2.6 times the measured."}, "notes": ["BoltzTraP2 interpolated the bands from 1453 irreducible k-points. The sums over the Fermi surface are at 300 K, without spin–orbit coupling. The plasma frequency is Drude's, unscreened. All electrons are taken to have one mean free path λ, which isn't calculated. Correlations that make electrons heavier are left out."], "structure": {"cell": {"a": 18.293, "b": 4.094, "c": 8.408, "beta": 106.67}, "sites": [["Y", "4i", 0.171, 0, 0.0901], ["Y", "4i", 0.1718, 0, 0.5695], ["Y", "4i", 0.4997, 0, 0.7368], ["In", "2a", 0, 0, 0], ["Si", "4i", 0.3362, 0, 0.6748], ["Se", "2c", 0, 0, 0.5], ["Se", "4i", 0.3331, 0, 0.1727]], "relaxed_in": "r²SCAN+rVV10", "starting_structure": "a calculated one from the Alexandria database"}, "values": {"plasma_frequency_eV": 2.12, "rms_fermi_velocity_1e5_m_per_s": 3.52, "resistivity_times_mean_free_path_1e-16_ohm_m2": 42.4, "lowest_plasma_frequency_eV": 1.6, "highest_plasma_frequency_eV": 2.36, "resistivity_times_mean_free_path_along_best_axis_1e-16_ohm_m2": 34.3, "resistivity_times_mean_free_path_along_worst_axis_1e-16_ohm_m2": 74.8}, "ground_state": {"method": "r²SCAN+rVV10", "program": "dft", "energy_above_hull_meV_per_atom": 100, "magnetic_order": "none"}, "notes_on_the_results": {"notes": ["The plasma frequency is 2.36 eV along b, 2.31 at 30° from [101] and 1.60 at 12° from [10−1], with a root mean square of 2.12. On their own k-mesh, these sums have 0.35 states per eV and atom at the Fermi level.", "The resistivity times λ is 34.3 × 10⁻¹⁶ Ω m² along b, 35.4 at 29° from [101] and 74.8 at 13° from [10−1], with a harmonic mean of 42.4."]}, "run_times": {"this_property": ["r²SCAN+rVV10 single point with band energies, 7 runs (12 atoms, 160 k-points): from 9 s (bands at 85 k-points) to 48 s (bands at 557 k-points) on 16 vCPUs, summing to 2.5 min.", "BoltzTraP2, band interpolation and Boltzmann transport, 4 runs (12 atoms, 7 bands): from 3 s (85 irreducible k-points) to 17 s (1,453 irreducible k-points) on 4 vCPUs (Intel Xeon), summing to 31 s.", "Together these used 42 vCPU-minutes."]}}